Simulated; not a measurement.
{"formula": "Zn2Ga4Al3", "space_group": "P3m1", "property": "plasma frequency and Fermi velocity", "method": {"name": "r²SCAN", "program": "The DFT code and BoltzTraP2 26.3.1", "known_error": "In our tests on 28 metals, its plasma frequencies missed the measured ones by 13% in the median and were mostly too high, most of all in the magnets Fe and FeSn, at 1.7 and 2.6 times the measured."}, "notes": ["BoltzTraP2 interpolated the bands from 9292 irreducible k-points. The sums over the Fermi surface are at 300 K, without spin–orbit coupling. The plasma frequency is Drude's, unscreened. All electrons are taken to have one mean free path λ, which isn't calculated. Correlations that make electrons heavier are left out."], "values": {"plasma_frequency_eV": 10.04, "rms_fermi_velocity_1e5_m_per_s": 13.4, "resistivity_times_mean_free_path_1e-16_ohm_m2": 6.94, "lowest_plasma_frequency_eV": 9.97, "highest_plasma_frequency_eV": 10.17, "resistivity_times_mean_free_path_along_best_axis_1e-16_ohm_m2": 6.86, "resistivity_times_mean_free_path_along_worst_axis_1e-16_ohm_m2": 7.1}, "structure": {"cell": {"a": 2.859, "c": 21.111}, "sites": [["Zn", "1a", 0, 0, 0], ["Zn", "1a", 0, 0, 0.2096], ["Ga", "1a", 0, 0, 0.331], ["Ga", "1a", 0, 0, 0.5519], ["Ga", "1b", "1/3", "2/3", 0.6685], ["Ga", "1b", "1/3", "2/3", 0.8917], ["Al", "1a", 0, 0, 0.7799], ["Al", "1b", "1/3", "2/3", 0.1053], ["Al", "1b", "1/3", "2/3", 0.4404]], "relaxed_in": "r²SCAN", "starting_structure": "a calculated one from the Alexandria database"}, "ground_state": {"method": "r²SCAN", "program": "dft", "energy_above_hull_meV_per_atom": 123, "magnetic_order": "none"}, "notes_on_the_results": {"notes": ["The plasma frequency is 9.97 eV in the ab plane and 10.17 along c, with a root mean square of 10.04. On their own k-mesh, these sums have 0.36 states per eV and atom at the Fermi level.", "The resistivity times λ is 6.86 × 10⁻¹⁶ Ω m² in the ab plane and 7.10 along c, with a harmonic mean of 6.94."]}, "run_times": {"this_property": ["r²SCAN single point with band energies (9 atoms, 392 k-points, bands at 81 k-points): 23 s on 4 vCPUs (AMD EPYC).", "r²SCAN single point with band energies, 15 runs (9 atoms, 392 k-points): from 11 s (bands at 182 k-points) to 43 s (bands at 1,859 k-points) on 16 vCPUs (AMD EPYC), summing to 6.6 min.", "BoltzTraP2, band interpolation and Boltzmann transport, 4 runs (9 atoms, 9 bands): from 19 s (81 irreducible k-points) to 27 s (1,106 irreducible k-points) on 4 vCPUs (AMD EPYC), summing to 87 s.", "BoltzTraP2, band interpolation and Boltzmann transport, 2 runs (9 atoms, 9 bands): 50 s (3,234 irreducible k-points) and 5.3 min (9,292 irreducible k-points) on 32 vCPUs (AMD EPYC).", "Together these used 5.1 vCPU-hours."]}}